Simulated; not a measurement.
{"formula": "Y2Ir4GaSi3", "space_group": "P-4m2", "property": "Bader charges", "method": {"name": "r²SCAN, with Bader's analysis of the density", "program": "our DFT code", "known_error": "In our tests on over 100 crystals, our DFT code's and VASP's mean charges of an element differed by 0.01 e in the median, and by about 0.3 e at most, in perchlorates, where our DFT code's match a calculation with all the electrons."}, "notes": ["Sites are numbered by element in the order of the structure's list, and are given only where an element's atoms differ by 0.05 e or more.", "A Bader charge is not an oxidation state: in a salt it's usually smaller, and in an alloy it also counts how the atoms share the space.", "Our own script averages the atoms' charges, and gives any maximum of the density on a bond between two like atoms of a non-metal or metalloid to those atoms.", "Electrons between the atoms, as in an electride, count as an atom's unless the density has a maximum there.", "The values leave out spin–orbit coupling."], "structure": {"cell": {"a": 4.115, "c": 9.936}, "sites": [["Y", "2g", 0, 0.5, 0.2513], ["Ir", "1a", 0, 0, 0], ["Ir", "1b", 0.5, 0.5, 0], ["Ir", "2g", 0, 0.5, 0.6365], ["Ga", "1c", 0.5, 0.5, 0.5], ["Si", "1d", 0, 0, 0.5], ["Si", "2g", 0, 0.5, 0.8717]], "relaxed_in": "r²SCAN", "starting_structure": "a calculated one from the Alexandria database"}, "values": {"mean_charges_e": {"Y": 1.83, "Ir": -1.84, "Ga": 0.51, "Si": 1.06}, "charges_of_unlike_sites_e": {"Ir1": -1.53, "Ir2": -1.55, "Ir3": -2.14, "Si1": 0.71, "Si2": 1.23}, "mean_basin_volumes_Å3": {"Y": 14.4, "Ir": 23.6, "Ga": 12.4, "Si": 10.8}}, "ground_state": {"method": "r²SCAN", "program": "our DFT code", "energy_above_hull_meV_per_atom": 9, "magnetic_order": "none"}, "run_times": {"this_property": ["Our DFT code, r²SCAN single point with Bader charges (10 atoms, 576 k-points): 60 s on 4 vCPUs (AMD EPYC)."]}}